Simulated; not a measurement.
{"formula": "CuMgScSe3", "space_group": "P2_1/m", "property": "orbital make-up of the electronic states", "method": {"name": "r²SCAN, with Löwdin's projections of the states", "program": "our DFT code", "known_error": "In our tests on 61 crystals, our DFT code and VASP agreed within 0.05 eV on a centre and 1 point on a share nine times in ten, but another choice of orbitals often changes a share by 10 to 60% of itself, and typically moves a centre by 0.1 eV, or by 0.3 for an early metal's d and 0.7 for a metal's p."}, "notes": ["Our DFT code projects the states on free atoms' orbitals, made orthogonal by Löwdin's method, and our own script averages over energy, so counts and shares are approximate.", "A shell's centre is the mean energy of the middle 80% of its filled states, over all its element's atoms, and its marks are the means around their 10% and 90% points. Its count includes its share of the bonds, so a formally empty shell has one too.", "Energies are from the valence-band top, and states are counted down to −12 eV, or −17 for Sc 3d and Se 4p. A shell may have gaps between its marks, so its centre is a mean and needn't be a level. Weight in a distant band can pull a mark far out, and the centre too.", "The shares of the highest filled and the lowest empty state are means over any states that are degenerate with them. Those within 0.3 eV can differ, since a flatter band nearby can outweigh that state.", "The rest of the states lies in shells that aren't named, such as most elements' outer s, or in no orbital, as between the atoms. Most metals' empty p shells aren't projected on, so their neighbours' counts and shares take in part of that weight.", "The d shell of Sc is wide enough to take in part of the neighbours' states, so its weight in the filled states can be too high.", "These states are calculated without spin–orbit coupling, which would split Se 4p.", "The remaining notes are on the crystal's structure and ground state.", "r²SCAN puts Cu's and Ag's filled d levels too high, so such a compound's gap is typically 0.6 to 1.1 eV too narrow, and can close."], "values": {"filled_shells": {"Cu 3d": {"electrons_per_atom": 9.8, "centre_eV": -2.53, "lower_mark_eV": -4.1, "upper_mark_eV": -1.1}, "Sc 3d": {"electrons_per_atom": 1.7, "centre_eV": null, "lower_mark_eV": null, "upper_mark_eV": -1.3}, "Se 4p": {"electrons_per_atom": 5.0, "centre_eV": -3.31, "lower_mark_eV": -5.3, "upper_mark_eV": -1.2}}, "shares_within_0.3_eV_of_the_valence_band_top_percent": {"Se 4p": 58, "Cu 3d": 36, "Sc 3d": 4, "the rest": 2}, "shares_within_0.3_eV_of_the_conduction_band_bottom_percent": {"Sc 3d": 84, "Se 4p": 7, "Cu 3d": 1, "the rest": 8}, "shares_of_the_highest_filled_state_percent": {"Se 4p": 60, "Cu 3d": 35, "Sc 3d": 3, "the rest": 1}, "shares_of_the_lowest_empty_state_percent": {"Sc 3d": 84, "Se 4p": 5, "Cu 3d": 1, "the rest": 10}}, "structure": {"cell": {"a": 7.429, "b": 3.751, "c": 8.994, "beta": 102.03}, "sites": [["Cu", "2e", 0.0839, 0.25, 0.0802], ["Mg", "2e", 0.2103, 0.25, 0.7779], ["Sc", "2e", 0.6796, 0.25, 0.6749], ["Se", "2e", 0.0693, 0.25, 0.3443], ["Se", "2e", 0.5909, 0.25, 0.3542], ["Se", "2e", 0.7295, 0.25, 0.9814]], "relaxed_in": "r²SCAN", "starting_structure": "a calculated one from the Open Quantum Materials Database"}, "ground_state": {"method": "r²SCAN", "program": "our DFT code", "energy_above_hull_meV_per_atom": 79, "magnetic_order": "none"}, "notes_on_the_results": {"notes": ["Part of Sc 3d lies far down, among the s bands, which pull its lower mark down to −9.2 eV, and can pull its centre too, which comes out at −3.15 eV, so neither is given as a value."]}, "run_times": {"this_property": ["Our DFT code, r²SCAN single point with density of states (12 atoms, 128 k-points, 840-point k-mesh for the density of states): 35 s on 16 vCPUs (AMD EPYC)."]}}